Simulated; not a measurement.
{"material": "amorphous As₅₀Te₅₀", "nominal_atomic_percent": {"As": 50.0, "Te": 50.0}, "how_its_cells_were_made": "A learned potential (a NEP) cooled 6 melts of about 100 atoms (starting temperature 1200 K) at 0.7 K/ps, under 0.3 GPa, and another, PET-MAD, annealed them. VASP, in r²SCAN+rVV10 without spin, then relaxed each glass's atoms and volume at 0 K. The melts were cooled under a load, which was chosen to bring six trial glasses near their measured densities. So fast a quench leaves more disorder than a real glass has, and the composition may really crystallise or unmix.", "cells": 6, "density": {"method": "The volume that VASP's r²SCAN+rVV10 gave after the learned potential's quench.", "known_error": "It was about 4% under the measured density in 32 chalcogenide glasses and films.", "g_per_cm3": 5.35}, "thermal_conductivity": {"method": "Calculated by the harmonic theory of Allen and Feldman, in r²SCAN+rVV10 without spin, by our plane-wave PAW DFT code. That relaxed each cell's atoms again at its volume, to 0.003 eV/Å, and found its force constants by perturbation theory, at 300 eV and Γ. They were interpolated to 4×4×4 wavevectors, with the long-ranged forces of the Born charges. Those forces are left out in cells 1, 3, 4, 5 and 6, where the filled and empty levels at that k-point, which may be a defect's, lie within 0.5 eV, and the levels there are smeared by 0.05 eV. A mode's diffusivity sums its couplings to the others by the heat flux, and we gave that sum's delta function a Gaussian's standard deviation of 0.31 to 0.32 meV, which is four spacings of the lower half of the modes. The modes have Bose–Einstein statistics, and the structure is frozen at every temperature. Anharmonicity, the long free paths of sound waves, any electrons' heat and a film's interfaces are left out.", "known_error": "It usually reads low, and it failed its check on changes. For about 35 chalcogenide glasses and films at room temperature, it gave a median of about 0.75 of the measured value, and 0.6 to 1.15 for eight in ten. Most bulk selenides read about 0.7, as did Ge₂Sb₂Te₅, the best-measured film, while one laboratory's films and two Te-rich glasses mostly read high. It followed the changes among bulk Ge–Ga–Se glasses, but among like tellurides it did worse than assuming none. Other temperatures are unchecked, and many such glasses soften or crystallise below 600 K.", "numerical_tests": "In tests on about ten chalcogenide cells, another k-point moved the value at 300 K by up to 4%, and the recommended 500 eV by about 1% at most. Leaving out the Born charges' forces lowered it by 2 to 6%. VASP's force constants, with our own sum, gave 7% more in one cell. Twice the atoms moved GeSe₂'s by −1 ± 3%.", "cautions": ["Some of these results are doubtful; see the notes after them."], "at_300_k_w_per_m_k": 0.135, "its_standard_error_over_the_cells": 0.003, "by_cell_at_300_k_w_per_m_k": {"1": 0.14, "2": 0.139, "3": 0.143, "4": 0.127, "5": 0.136, "6": 0.126}, "thermal_diffusivity_at_300_k_mm2_per_s": 0.106, "by_temperature_w_per_m_k": {"100 K": 0.127, "150 K": 0.131, "200 K": 0.133, "250 K": 0.134, "300 K": 0.135, "400 K": 0.135, "500 K": 0.136, "600 K": 0.136}, "notes_on_the_results": {"cautions": ["In cell 3, some interpolated modes away from Γ are imaginary, and are left out."]}}, "minimum_thermal_conductivity": {"method": "Cahill and Pohl's formula, for comparison, with the speeds of sound from Voigt's averages of VASP's r²SCAN+rVV10 elastic constants. For those a learned potential proposed how the ions follow a strain.", "known_error": "It reads high. For about 35 chalcogenides, the value at 300 K was a median 1.3 times the measured one, and 1.1 to 2.1 for eight in ten. Such cells' Young's moduli average about 14% under the measured ones, so the speeds are probably a little low.", "longitudinal_and_transverse_speeds_km_per_s": [2.24, 1.2], "at_300_k_w_per_m_k": 0.26, "at_high_temperature_w_per_m_k": 0.26}, "thermodynamics": {"method": "Our harmonic sums over the same r²SCAN+rVV10 modes of our DFT code, at constant volume.", "known_error": "They weren't checked against measurements. They leave out anharmonicity, expansion, the glass transition and the configurational entropy.", "heat_capacity_j_per_g_k": {"100 K": 0.189, "150 K": 0.216, "200 K": 0.228, "250 K": 0.234, "300 K": 0.238, "400 K": 0.241, "500 K": 0.243, "600 K": 0.244}, "vibrational_entropy_at_300_k_j_per_k_and_mole_of_atoms": 45.6, "zero_point_energy_mev_per_atom": 21.8}, "vibrations": {"method": "Our sums over the same harmonic r²SCAN+rVV10 modes and Allen–Feldman diffusivities of our DFT code, with the cells pooled. A participation ratio is 1 where all atoms share a mode's energy equally.", "known_error": "They weren't checked against measurements. In four cells of various glasses, VASP's wavenumbers agreed within about 5 cm⁻¹ (root mean square). So small a cell describes the lowest band poorly, and overstates a localised mode's participation ratio.", "columns": ["per cent of the modes", "their mean diffusivity in mm²/s", "per cent of the conductivity at 300 K", "their mean participation ratio at Γ", "per cent of the infrared intensity at Γ, by the Born charges of cell 2"], "by_wavenumber_per_cm": {"0 to 20": [3.2, 0.451, 14.2, 0.4, 0.7], "20 to 40": [11.0, 0.265, 28.5, 0.43, 4.6], "40 to 60": [13.6, 0.184, 24.3, 0.44, 8.1], "60 to 80": [13.2, 0.127, 16.3, 0.41, 10.9], "80 to 100": [10.5, 0.082, 8.3, 0.34, 16.8], "100 to 120": [6.4, 0.038, 2.3, 0.21, 4.6], "120 to 140": [3.4, 0.016, 0.5, 0.09, 3.9], "140 to 160": [4.4, 0.014, 0.6, 0.08, 13.4], "160 to 180": [6.0, 0.019, 1.1, 0.1, 14.1], "180 to 200": [10.0, 0.024, 2.1, 0.16, 10.4], "200 to 220": [8.9, 0.015, 1.2, 0.12, 7.2], "220 to 240": [6.5, 0.009, 0.5, 0.08, 3.8], "240 to 260": [2.8, 0.005, 0.1, 0.05, 1.3], "260 to 280": [0.1, 0.0, 0.0, 0.02, 0.2]}}, "run_times": ["r²SCAN+rVV10 relaxation, perturbation theory and Allen–Feldman sums in our DFT code, 5 runs (100 atoms): 829 to 1,105 s each on 16 vCPUs (AMD EPYC).", "r²SCAN+rVV10 relaxation, perturbation theory with a field and Allen–Feldman sums in our DFT code (100 atoms): 1,216 s on 16 vCPUs (AMD EPYC)."]}